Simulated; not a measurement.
{"formula": "La2TiRh4As3", "space_group": "P-4m2", "property": "orbital make-up of the electronic states", "method": {"name": "r²SCAN, with Löwdin's projections of the states", "program": "our DFT code", "known_error": "In our tests on 61 crystals, our DFT code and VASP agreed within 0.05 eV on a centre and 1 point on a share nine times in ten, but another choice of orbitals often changes a share by 10 to 60% of itself, and typically moves a centre by 0.1 eV, or by 0.3 for an early metal's d and 0.7 for a metal's p."}, "notes": ["Our DFT code projects the states on free atoms' orbitals, made orthogonal by Löwdin's method, and our own script averages over energy, so counts and shares are approximate.", "A shell's centre is the mean energy of the middle 80% of its filled states, over all its element's atoms, and its marks are the means around their 10% and 90% points. Its count includes its share of the bonds, so a formally empty shell has one too.", "Energies are from the Fermi level, and states are counted down to −12 eV, or −17 for La 5d, Ti 3d, As 4s and As 4p. A shell may have gaps between its marks, so its centre is a mean and needn't be a level. Weight in a distant band can pull a mark far out, and the centre too.", "Densities of states are of both spins, and are converged to about 5%, except beside narrow peaks and in dips. Those at the Fermi level are averaged over about 0.1 eV, so beside a steep edge they take in its tail.", "The rest of the states lies in shells that aren't named, such as most elements' outer s, or in no orbital, as between the atoms. Most metals' empty p shells aren't projected on, so their neighbours' counts and shares take in part of that weight.", "The d shell of La is wide enough to take in part of the neighbours' states, so its weight in the filled states and at the Fermi level can be too high.", "The f shell of La is empty in the free atom, so its count is mixed in from other states, and its weight in the filled states and at the Fermi level depends much on the projection."], "values": {"filled_shells": {"La 5d": {"electrons_per_atom": 2.2, "centre_eV": -2.71, "lower_mark_eV": null, "upper_mark_eV": -0.4}, "La 4f": {"electrons_per_atom": 0.2, "centre_eV": -1.99, "lower_mark_eV": -4.8, "upper_mark_eV": -0.2}, "Ti 3d": {"electrons_per_atom": 2.8, "centre_eV": -2.1, "lower_mark_eV": -4.7, "upper_mark_eV": -0.2}, "Rh 4d": {"electrons_per_atom": 8.3, "centre_eV": -2.98, "lower_mark_eV": -5.0, "upper_mark_eV": -1.3}, "As 4s": {"electrons_per_atom": 1.5, "centre_eV": -11.97, "lower_mark_eV": -12.3, "upper_mark_eV": -8.1}, "As 4p": {"electrons_per_atom": 3.5, "centre_eV": -4.28, "lower_mark_eV": -5.8, "upper_mark_eV": -1.0}}, "states_at_the_fermi_level_per_eV_per_atom": 0.62, "mean_states_per_eV_per_atom_in_ranges_from_the_fermi_level": {"−1.5 to 0 eV": 0.62, "−0.3 to 0 eV": 0.62, "0 to 0.3 eV": 0.66, "0 to 1.5 eV": 0.58}, "shares_at_the_fermi_level_percent": {"Rh 4d": 33, "Ti 3d": 24, "La 5d": 18, "As 4p": 14, "La 4f": 3, "As 4s": 1, "the rest": 7}, "states_at_the_fermi_level_per_eV_per_atom_of_its_element": {"La 5d": 0.56, "La 4f": 0.1, "Ti 3d": 1.47, "Rh 4d": 0.52, "As 4s": 0.019, "As 4p": 0.28}}, "structure": {"cell": {"a": 4.164, "c": 10.68}, "sites": [["La", "2g", 0, 0.5, 0.257], ["Ti", "1a", 0, 0, 0], ["Rh", "1c", 0.5, 0.5, 0.5], ["Rh", "1d", 0, 0, 0.5], ["Rh", "2g", 0, 0.5, 0.8666], ["As", "1b", 0.5, 0.5, 0], ["As", "2g", 0, 0.5, 0.6345]], "relaxed_in": "r²SCAN", "starting_structure": "a calculated one from the Alexandria database"}, "ground_state": {"method": "r²SCAN", "program": "our DFT code", "energy_above_hull_meV_per_atom": 100, "magnetic_order": "none"}, "notes_on_the_results": {"notes": ["Part of La 5d lies far down, among the s bands, which pull its lower mark down to −7.9 eV, so that isn't given as a value.", "Within 1.5 eV of the Fermi level the density of states, per eV and atom and averaged over about 0.1 eV, is highest (1.11) at the upper end of that range. Within 1.5 eV of the Fermi level it is lowest (0.28) at +0.85 eV."]}, "run_times": {"this_property": ["Our DFT code, r²SCAN single point with density of states (10 atoms, 324 k-points, 1,536-point k-mesh for the density of states): 51 s on 16 vCPUs (Intel Xeon)."]}}